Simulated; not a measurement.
{"title": "SiH₄(g) + H* → SiH₃* + H₂(g), at a surface Si atom on H-covered Si(001)-2×1, with one C atom just under the site", "sort": "exchange with a surface group", "process": "epitaxy on Si from the vapour, or its doping, pretreatment or contamination", "equation": "SiH₄(g) + H* → SiH₃* + H₂(g)", "surface": "H-covered Si(001)-2×1, with one C atom just under the site: rows of dimers, eight to a cell. Each dangling bond bears H. The site is a surface Si atom. In the equation, * marks a group on the surface.", "molecules": ["silane"], "series": [{"series": "exchange with a surface group, as a guest atom changes (reaction: SiH₄(g) + H* → SiH₃* + H₂(g); crystal: Si; face: (001)-2×1; cover of the other sites: H; at a surface Si atom)", "what_changes": "a guest atom", "here": "with one C atom just under the site"}, {"series": "exchange with a surface group, as the reaction changes (crystal: Si; face: (001)-2×1; cover of the other sites: H; a guest atom: with one C atom just under the site; at a surface Si atom)", "what_changes": "the reaction", "here": "SiH₄(g) + H* → SiH₃* + H₂(g)"}], "method": {"slab": "The slab has 7 atomic layers, and was built at the bulk's r²SCAN+rVV10 lattice constants. Its lowest two layers are held, as is the underside's ending of H. The top's reconstruction and cover were chosen, and weren't tested against others. For this record DFT relaxed all but the 64 held atoms of the slab's 160 (Si₁₁₁CH₄₈), in a periodic cell of 15.37 by 15.37 Å at 90° (2.36 nm²) that is 27.5 Å high.", "dft": "Plane-wave PAW DFT in our DFT code, with a cutoff of 510 eV (around which the plane waves fade out), the single k-point (0.25, 0.25), Gaussian smearing of 0.02 eV and a dipole correction. Each gas is one molecule in a box, at the same cutoff. Structures were converged on r²SCAN+rVV10's own forces, to 0.03 eV/Å unless a doubt says otherwise, by our optimiser, in which a learned potential only chooses the next point. Each energy is then a single point with a search for lower electronic states, magnetic ones included. The values in HSE06-D3(BJ), rev-vdW-DF2, RPBE and ωB97M-V are such single points on r²SCAN+rVV10's structures, and not those methods' own minima or saddles. RPBE has no dispersion term, so can put a state that dispersion binds, as it does a large adsorbed molecule, far too high.", "search": "Paths were searched with the potential PET-MAD (PET-MAD-S 1.6, learned from r²SCAN without spin), with D3(BJ) added. From 2 choices of reacting atoms it relaxed 112 poses with the bonds half made, tried to climb from 19 of them to saddles, and drove the bonds from 10 other starts, and found 15 paths, repeats included. The choices were of these sorts: the two bonds swap partners; the molecule's Si atom gives one of its own H atoms to the leaving group, and takes the surface's. 4 of the lowest paths were then tried in DFT. The record gives one that runs downhill from the gas if there is one, and otherwise the lowest, preferring those without side reactions. Each saddle has a negative curvature in DFT, and was followed down on both sides. A lower path, or another reaction altogether, may exist. Any barrier between the gas and the path's start wasn't searched for in DFT.", "clusters": "A value “on a cluster” is the slab's in ωB97M-V, plus the named method's less ωB97M-V's on CH14Si4, which is cut from each structure around the reacting atoms, with H on its 8 cut bonds. A gas is its own cluster. Those runs are our DFT code's, all-electron and scalar-relativistic, with the functionals in x2c-TZVPPall with added diffuse functions, and with no counterpoise correction. CCSD(T) is on restricted Hartree–Fock orbitals, with a frozen core and frozen natural orbitals, in x2c-TZVPPall, and MP2 adds the step to x2c-QZVPPall with diffuse functions, without extrapolating. Whatever the cluster leaves out, such as most of a molecule's binding by dispersion, stays the hybrid's. As a test of the cut, the change from r²SCAN+rVV10 to ωB97M-V in the barrier differs by 0.00 eV between cluster and slab, or 0% of that value.", "zero_point_terms": "They are harmonic, from the vibrations of 11 atoms at and around the reacting bonds, with all the others held. Each is for r²SCAN+rVV10's own states, and needn't suit a method whose value is between others.", "warnings": "The optimiser's points go through the program's interface for dynamics, which can warn of a trajectory's energy whenever the search jumps to an unrelated structure. A real change of electronic state at a given structure shows against its single point, and is then listed as a doubt."}, "known_errors": ["This sort of step hasn't been checked against measurements. Where 17 of our saddles' energies from the gas were set against experiments, mostly for small molecules on silicon and metals, r²SCAN+rVV10 was off by 0.38 eV on average (70% of their mean size), and too low in 16. On the same structures the error was 0.30 eV (55%) in rev-vdW-DF2, 0.28 eV (51%) in RPBE.", "In 94 random steps of this kind, a second search with two to four times the tries found a path more than 0.1 eV lower, or one with no barrier, in 6, where barriers averaged 1.0 eV. Six slower ones hadn't ended, and neither search can find a mechanism that wasn't among its routes.", "On our structures, mostly of non-metals, VASP's single points repeated 133 of r²SCAN+rVV10's barriers to 0.008 eV on average (1% of their mean size), and 159 reaction energies to 0.012 eV (1%). A finer k-mesh moved such values by under 0.01 eV on average (under 1%), and by 0.17 eV at most.", "Energies are electronic ones, extrapolated to no smearing, with no zero-point, thermal or entropy terms and no spin–orbit coupling. They hold for this slab and coverage, and the slab's size wasn't varied for this case."], "reacting_bonds": {"site_and_mechanism": "the molecule's Si atom gives one of its own H atoms to the leaving group, and takes the surface's", "bonds_to_form": ["Si161–Si11", "Si161–H159", "H163–H162"], "bonds_to_break": ["Si161–H162", "Si161–H163", "Si11–H159"]}, "outcome": "One saddle was found on the path.", "values": [{"quantity": "barrier", "definition": "The energy of the saddle less that of the adsorbed complex. The path itself starts 0.03 eV above the latter, and no barrier between those two was calculated.", "eV": {"r²SCAN+rVV10": 2.36, "CCSD(T) on a cluster": 2.59, "HSE06-D3(BJ)": 2.4, "rev-vdW-DF2": 2.26, "RPBE": 2.25, "ωB97M-V": 2.52}, "agreement": "The slab's 4 methods with dispersion span 0.26 eV, or 11% of r²SCAN+rVV10's value.", "zero_point_term_to_add_eV": {"r²SCAN+rVV10": -0.12}}, {"quantity": "saddle's energy from the gas", "definition": "The energy of the saddle less that of the reactants apart. It's negative where the saddle lies below the gas's level.", "eV": {"r²SCAN+rVV10": 2.16, "CCSD(T) on a cluster": 2.32, "HSE06-D3(BJ)": 2.09, "rev-vdW-DF2": 2.05, "RPBE": 2.43, "ωB97M-V": 2.24}, "agreement": "The slab's 4 methods with dispersion agree on the sign, and span 0.19 eV, or 9% of r²SCAN+rVV10's value. RPBE, without dispersion, has the same sign as r²SCAN+rVV10.", "zero_point_term_to_add_eV": {"r²SCAN+rVV10": -0.08}}, {"quantity": "reverse barrier", "definition": "The energy of the saddle less that of the path's end.", "eV": {"r²SCAN+rVV10": 2.31, "CCSD(T) on a cluster": 2.48, "HSE06-D3(BJ)": 2.39, "rev-vdW-DF2": 2.25, "RPBE": 2.24, "ωB97M-V": 2.36}, "agreement": "The slab's 4 methods with dispersion span 0.14 eV, or 6% of r²SCAN+rVV10's value.", "zero_point_term_to_add_eV": {"r²SCAN+rVV10": -0.02}}, {"quantity": "largest rise", "definition": "Each method's own largest rise from one state to a later one, between the reactants and the products, among the states that it calculated. In r²SCAN+rVV10 it's from the adsorbed complex to the saddle.", "eV": {"r²SCAN+rVV10": 2.36, "CCSD(T) on a cluster": 2.59, "HSE06-D3(BJ)": 2.4, "rev-vdW-DF2": 2.26, "RPBE": 2.43, "ωB97M-V": 2.52}, "agreement": "The slab's 4 methods with dispersion span 0.26 eV, or 11% of r²SCAN+rVV10's value.", "zero_point_term_to_add_eV": {"r²SCAN+rVV10": -0.12}}, {"quantity": "adsorption energy", "definition": "The energy of the adsorbed complex less that of the reactants apart. It's negative where the gas binds, before it reacts. Only places near the reacting sites were searched.", "eV": {"r²SCAN+rVV10": -0.2, "CCSD(T) on a cluster": -0.27, "HSE06-D3(BJ)": -0.3, "rev-vdW-DF2": -0.21, "RPBE": 0.18, "ωB97M-V": -0.28}, "agreement": "The slab's 4 methods with dispersion agree on the sign, and span 0.10 eV, or 50% of r²SCAN+rVV10's value. RPBE, without dispersion, has the opposite sign to r²SCAN+rVV10.", "zero_point_term_to_add_eV": {"r²SCAN+rVV10": 0.04}}, {"quantity": "reaction energy", "definition": "The energy of the products apart less that of the reactants apart. It's negative where the step releases energy. The surface after was relaxed from this path's end, and may not be in its lowest form.", "eV": {"r²SCAN+rVV10": -0.11, "CCSD(T) on a cluster": -0.1, "HSE06-D3(BJ)": -0.23, "rev-vdW-DF2": -0.16, "RPBE": 0.15, "ωB97M-V": -0.06}, "agreement": "The slab's 4 methods with dispersion agree on the sign, and span 0.17 eV, or 155% of r²SCAN+rVV10's value. RPBE, without dispersion, has the opposite sign to r²SCAN+rVV10.", "zero_point_term_to_add_eV": {"r²SCAN+rVV10": -0.1}}, {"quantity": "reaction energy before anything leaves", "definition": "The energy of the path's end less that of the reactants apart.", "eV": {"r²SCAN+rVV10": -0.15, "CCSD(T) on a cluster": -0.16, "HSE06-D3(BJ)": -0.3, "rev-vdW-DF2": -0.2, "RPBE": 0.19, "ωB97M-V": -0.12}, "agreement": "The slab's 4 methods with dispersion agree on the sign, and span 0.18 eV, or 120% of r²SCAN+rVV10's value. RPBE, without dispersion, has the opposite sign to r²SCAN+rVV10.", "zero_point_term_to_add_eV": {"r²SCAN+rVV10": -0.06}}, {"quantity": "desorption energy of what leaves", "definition": "The energy of the products apart less that of the path's end. It includes the surface's relaxation afterwards, and no barrier to it was searched for.", "eV": {"r²SCAN+rVV10": 0.04, "CCSD(T) on a cluster": 0.06, "HSE06-D3(BJ)": 0.06, "rev-vdW-DF2": 0.05, "RPBE": -0.04, "ωB97M-V": 0.06}, "agreement": "The slab's 4 methods with dispersion agree on the sign, and span 0.02 eV. RPBE, without dispersion, has the opposite sign to r²SCAN+rVV10.", "zero_point_term_to_add_eV": {"r²SCAN+rVV10": -0.04}}], "rate_constants": {"about": "log₁₀ of rates in s⁻¹ over one saddle at one site, by harmonic transition-state theory. Each takes its method's energies, and r²SCAN+rVV10's quantum vibrations of the atoms that the zero-point terms cover, with those under 50 cm⁻¹ raised to that. The spread is that of the methods with dispersion. It isn't the whole error, since tunnelling, other paths, anharmonic motion and the other atoms' entropy are left out. None is given where a barrier is too low for the theory, or from a molecule that the method binds by under 3kT. They haven't been checked against measurements, and aren't rates of growth or etching.", "tables": [{"of": "From the gas over the saddle. It's for a free site and an ideal gas at 1 Torr, and holds while adsorbed molecules mostly desorb again. None is given where they would mostly fill the site.", "rates": [{"celsius": 400, "log10_per_second": {"r²SCAN+rVV10": -11.2, "CCSD(T) on a cluster": -12.4, "HSE06-D3(BJ)": -10.7, "rev-vdW-DF2": -10.3, "RPBE": -13.2, "ωB97M-V": -11.8}, "spread_in_decades": 2.1}, {"celsius": 600, "log10_per_second": {"r²SCAN+rVV10": -7.4, "CCSD(T) on a cluster": -8.3, "HSE06-D3(BJ)": -7.0, "rev-vdW-DF2": -6.7, "RPBE": -8.9, "ωB97M-V": -7.8}, "spread_in_decades": 1.6}, {"celsius": 800, "log10_per_second": {"r²SCAN+rVV10": -4.9, "CCSD(T) on a cluster": -5.7, "HSE06-D3(BJ)": -4.6, "rev-vdW-DF2": -4.4, "RPBE": -6.2, "ωB97M-V": -5.3}, "spread_in_decades": 1.3}, {"celsius": 1000, "log10_per_second": {"r²SCAN+rVV10": -3.2, "CCSD(T) on a cluster": -3.9, "HSE06-D3(BJ)": -3.0, "rev-vdW-DF2": -2.8, "RPBE": -4.3, "ωB97M-V": -3.5}, "spread_in_decades": 1.1}]}, {"of": "From the adsorbed complex over the saddle. The molecule can desorb instead, so this doesn't rank gases by how readily they react.", "rates": [{"celsius": 400, "log10_per_second": {"r²SCAN+rVV10": null, "CCSD(T) on a cluster": -5.3, "HSE06-D3(BJ)": -3.9, "rev-vdW-DF2": null, "RPBE": null, "ωB97M-V": -4.8}}, {"celsius": 600, "log10_per_second": {"r²SCAN+rVV10": null, "CCSD(T) on a cluster": -1.0, "HSE06-D3(BJ)": 0.1, "rev-vdW-DF2": null, "RPBE": null, "ωB97M-V": -0.6}}]}]}, "states": {"about": "All of these are r²SCAN+rVV10's, unless a key names another method. An atom's number is its place in the cell, and a bonded neighbour is any atom within about 1.3 times the sum of the covalent radii, which at a saddle can be a mere contact. Energies count from the surface before the step, with any arriving gas far away. An imaginary wavenumber is from DFT's curvature along a direction that the optimiser's model gave, so its size is a lower limit. Stiff vibrations are the harmonic ones above 1300 cm⁻¹, of the atoms around the reacting bonds alone. Bader's charges are left out where their basins were doubtful, and on a slab with covalent bonds between like atoms, where their signs can mislead. Löwdin's are on another scale, and are too positive by the electrons that their orbitals miss, as their mean shows. A slab's gap and edges are those of the whole thin slab at its k-points, surface states and underside included, so they aren't the material's own. Those points omit Γ, so they can overstate even the slab's gap, and serve only to compare states. Where a molecule has no bound empty level, its LUMO is a state of its box. The dipole is the whole cell's, and is positive where its positive end is on top.", "in_order": [{"state": "the surface before the step", "is": "a minimum", "lengths_Å": {"Si11–H159": 1.49}, "stiff_vibrations_per_cm": [2153, 2160], "bonded_neighbours_Å": {"Si11": "H159 1.49, C23 1.97, Si27 2.40, Si12 2.43", "H159": "Si11 1.49"}, "loewdin_charges_e": {"Si11": 0.41, "H159": -0.06, "mean of all atoms": 0.04}, "gap_eV": {"r²SCAN+rVV10": 1.84, "HSE06-D3(BJ)": 2.3}, "band_edges_from_the_vacuum_eV": {"r²SCAN+rVV10": {"highest_filled": -5.36, "lowest_empty": -3.52}, "HSE06-D3(BJ)": {"highest_filled": -5.61, "lowest_empty": -3.31}}, "dipole_e_Å": 0.21}, {"state": "the arriving gas", "is": "a molecule of SiH₄", "lengths_Å": {"H163–H162": 2.42, "Si161–H162": 1.48, "Si161–H163": 1.48}, "stiff_vibrations_per_cm": [2237, 2242, 2243, 2244], "bonded_neighbours_Å": {"Si161": "H164 1.48, H163 1.48, H162 1.48, H165 1.48", "H162": "Si161 1.48", "H163": "Si161 1.48"}, "loewdin_charges_e": {"Si161": 0.56, "H162": -0.08, "H163": -0.08, "mean of all atoms": 0.05}, "homo_lumo_gap_eV": {"r²SCAN+rVV10": 8.81, "HSE06-D3(BJ)": 9.0}}, {"state": "the adsorbed complex", "is": "a minimum off the path, the lowest that was found with the gas whole, which may lie at another site", "energy_eV": -0.2, "lengths_Å": {"H163–H162": 2.42, "Si161–H162": 1.48, "Si161–H163": 1.48, "Si161–H159": 3.03, "Si161–H157": 3.04}, "stiff_vibrations_per_cm": [2152, 2159, 2218, 2229, 2235, 2239], "bonded_neighbours_Å": {"H157": "Si15 1.49", "H159": "Si11 1.49", "Si161": "H162 1.48, H165 1.48, H163 1.48, H164 1.48", "H162": "Si161 1.48", "H163": "Si161 1.48"}, "loewdin_charges_e": {"H157": -0.06, "H159": -0.07, "Si161": 0.53, "H162": -0.07, "H163": -0.08, "mean of all atoms": 0.04}, "gap_eV": {"r²SCAN+rVV10": 1.84, "HSE06-D3(BJ)": 2.3}, "dipole_e_Å": 0.21}, {"state": "the path's start", "is": "a minimum", "energy_eV": -0.17, "lengths_Å": {"Si161–Si11": 3.95, "Si161–H159": 3.04, "H163–H162": 2.41, "Si161–H162": 1.48, "Si161–H163": 1.48, "Si11–H159": 1.49}}, {"state": "the saddle", "is": "a saddle", "energy_eV": 2.16, "lengths_Å": {"Si161–Si11": 3.55, "Si161–H159": 2.85, "H163–H162": 1.13, "Si161–H162": 1.65, "Si161–H163": 1.53, "Si11–H159": 1.5}, "angles_deg": {"H162–Si161–Si11": 162, "H163–Si161–Si11": 121, "H159–Si11–Si161": 51, "H162–Si161–H159": 172, "H163–Si161–H159": 145, "Si11–H159–Si161": 105, "Si161–H162–H163": 63, "Si161–H163–H162": 75}, "imaginary_wavenumber_per_cm": 1052, "stiff_vibrations_per_cm": [1673, 2119, 2128, 2167, 2207, 2233], "bonded_neighbours_Å": {"Si11": "H159 1.50, C23 1.97, Si27 2.41, Si12 2.44", "H159": "Si11 1.50", "Si161": "H165 1.48, H164 1.48, H163 1.53, H162 1.65", "H162": "Si161 1.65", "H163": "Si161 1.53"}, "loewdin_charges_e": {"Si11": 0.4, "H159": -0.08, "Si161": 0.16, "H162": 0.11, "H163": 0.08, "mean of all atoms": 0.04}, "gap_eV": {"r²SCAN+rVV10": 1.84, "HSE06-D3(BJ)": 2.3}, "dipole_e_Å": 0.26}, {"state": "the path's end", "is": "a minimum", "energy_eV": -0.15, "lengths_Å": {"Si161–Si11": 2.35, "Si161–H159": 1.49, "H163–H162": 0.74, "Si161–H162": 3.52, "Si161–H163": 3.89, "Si11–H159": 3.18}, "stiff_vibrations_per_cm": [2160, 2194, 2203, 2210, 4400], "bonded_neighbours_Å": {"Si11": "C23 1.98, Si161 2.35, Si27 2.41, Si12 2.43", "H159": "Si161 1.49", "Si161": "H164 1.49, H165 1.49, H159 1.49, Si11 2.35", "H162": "H163 0.74", "H163": "H162 0.74"}, "loewdin_charges_e": {"Si11": 0.26, "H159": -0.07, "Si161": 0.38, "H162": 0.04, "H163": 0.03, "mean of all atoms": 0.04}, "gap_eV": {"r²SCAN+rVV10": 1.84, "HSE06-D3(BJ)": 2.3}, "dipole_e_Å": 0.21}, {"state": "the surface after the step", "is": "a minimum", "lengths_Å": {"Si161–Si11": 2.35, "Si161–H159": 1.49, "Si11–H159": 3.18}, "stiff_vibrations_per_cm": [2153, 2194, 2203, 2212], "bonded_neighbours_Å": {"Si11": "C23 1.98, Si161 2.35, Si27 2.41, Si12 2.43", "H159": "Si161 1.49", "Si161": "H164 1.49, H159 1.49, H165 1.49, Si11 2.35"}, "loewdin_charges_e": {"Si11": 0.26, "H159": -0.08, "Si161": 0.38, "mean of all atoms": 0.04}, "gap_eV": {"r²SCAN+rVV10": 1.84, "HSE06-D3(BJ)": 2.3}, "band_edges_from_the_vacuum_eV": {"r²SCAN+rVV10": {"highest_filled": -5.37, "lowest_empty": -3.52}, "HSE06-D3(BJ)": {"highest_filled": -5.62, "lowest_empty": -3.31}}, "dipole_e_Å": 0.2}, {"state": "the leaving gas", "is": "a molecule of H₂", "lengths_Å": {"H163–H162": 0.74}, "stiff_vibrations_per_cm": [4427], "bonded_neighbours_Å": {"H162": "H163 0.74", "H163": "H162 0.74"}, "loewdin_charges_e": {"H162": 0.04, "H163": 0.04, "mean of all atoms": 0.04}, "homo_lumo_gap_eV": {"r²SCAN+rVV10": 10.91, "HSE06-D3(BJ)": 11.49}}]}, "structures": {"about": "Positions in Å of the reacting groups and the atoms that hold them, with the vacuum along +z. The slab is periodic in its plane, so two bonded atoms may be printed a cell apart. The minima and saddles are r²SCAN+rVV10's.", "the path's start": "Si11 8.27 7.33 14.61; Si12 10.67 7.60 14.90; C23 7.90 5.76 13.49; Si27 7.75 9.51 13.72; H159 7.61 7.11 15.94; Si161 8.30 9.05 18.17; H162 8.62 10.09 19.18; H163 9.12 9.28 16.96; H164 8.61 7.71 18.71; H165 6.86 9.14 17.81", "the saddle": "Si11 8.27 7.33 14.62; Si12 10.67 7.59 14.91; C23 7.90 5.76 13.49; Si27 7.75 9.51 13.74; H159 7.59 7.08 15.93; Si161 8.63 9.05 17.71; H162 9.03 10.18 18.83; H163 9.54 10.27 17.83; H164 9.09 8.07 18.73; H165 7.25 9.49 17.99", "the path's end": "Si11 8.25 7.33 14.63; Si12 10.65 7.61 14.90; C23 7.90 5.76 13.49; Si27 7.76 9.50 13.71; H159 5.93 6.38 16.58; Si161 7.20 7.13 16.72; H162 9.37 9.41 18.30; H163 9.86 9.74 17.85; H164 8.05 6.45 17.73; H165 6.89 8.50 17.22"}, "run_times": ["relaxations with the learned potential PET-MAD and D3(BJ) (160 atoms): 36 s on 8 vCPUs (AMD EPYC).", "search for the step's paths with the learned potential PET-MAD and D3(BJ) (165 atoms): 4,722 s on 16 vCPUs (AMD EPYC).", "r²SCAN+rVV10 relaxation in our DFT code, with the learned potential PET-MAD choosing the steps, 5 runs (160 to 165 atoms): 74 to 93 s each on 16 vCPUs (AMD EPYC, Intel Xeon).", "r²SCAN+rVV10 single point in our DFT code, with a search for lower electronic states, 8 runs (160 to 165 atoms): 129 to 244 s each on 16 vCPUs (AMD EPYC).", "r²SCAN+rVV10 relaxation of a molecule in our DFT code, with the learned potential PET-MAD choosing the steps, 2 runs (2 to 5 atoms): 13 to 19 s each on 8 vCPUs (AMD EPYC, Intel Xeon).", "r²SCAN+rVV10 single point of a molecule in our DFT code, with a search for lower electronic states, 2 runs (2 to 5 atoms): 20 to 21 s each on 8 vCPUs (AMD EPYC, Intel Xeon).", "r²SCAN+rVV10 search for saddles and their ends in our DFT code, with the learned potential PET-MAD choosing the steps (165 atoms): 1,632 s on 16 vCPUs (AMD EPYC).", "rev-vdW-DF2 single point of a molecule in our DFT code, with a search for lower electronic states, 2 runs (2 to 5 atoms): 10 to 18 s each on 8 vCPUs (AMD EPYC).", "RPBE single point of a molecule in our DFT code, with a search for lower electronic states, 2 runs (2 to 5 atoms): 6 to 8 s each on 8 vCPUs (AMD EPYC).", "HSE06-D3(BJ) single point of a molecule in our DFT code, with a search for lower electronic states, 2 runs (2 to 5 atoms): 12 to 15 s each on 8 vCPUs (AMD EPYC, Intel Xeon).", "ωB97M-V single point of a molecule in our DFT code, with a search for lower electronic states, 2 runs (2 to 5 atoms): 37 to 38 s each on 8 vCPUs (AMD EPYC).", "rev-vdW-DF2 single point in our DFT code, with a search for lower electronic states (160 atoms): 80 s on 16 vCPUs (AMD EPYC).", "RPBE single point in our DFT code, with a search for lower electronic states (160 atoms): 57 s on 16 vCPUs (AMD EPYC).", "HSE06-D3(BJ) single point in our DFT code, with a search for lower electronic states (160 atoms): 26 s on one H200.", "ωB97M-V single point in our DFT code, with a search for lower electronic states (160 atoms): 73 s on one H200.", "rev-vdW-DF2 single points on 4 structures in our DFT code, with a search for lower electronic states (165 atoms): 404 s on 16 vCPUs (AMD EPYC).", "RPBE single points on 4 structures in our DFT code, with a search for lower electronic states (165 atoms): 301 s on 16 vCPUs (AMD EPYC).", "HSE06-D3(BJ) single points on 4 structures in our DFT code, with a search for lower electronic states (165 atoms): 86 s on one H200.", "ωB97M-V single points on 4 structures in our DFT code, with a search for lower electronic states (165 atoms): 302 s on one H200.", "r²SCAN+rVV10 force constants by finite differences in our DFT code, 5 runs (160 to 165 atoms): 568 to 1,057 s each on 16 vCPUs (AMD EPYC).", "r²SCAN+rVV10 force constants by finite differences in our DFT code, 2 runs (2 to 5 atoms): 38 to 48 s each on 8 vCPUs (AMD EPYC).", "single points of a molecule or a capped cluster in HSE06-D3(BJ), ωB97M-V, r²SCAN+rVV10, in a triple-zeta basis, in our DFT code, 7 runs (2 to 19 atoms): 3 to 14 s each on 8 vCPUs (AMD EPYC, Intel Xeon).", "CCSD(T) of a molecule or a capped cluster in a triple-zeta basis, with MP2 in a quadruple-zeta one, in our DFT code, 7 runs (2 to 19 atoms): 3 to 180 s each on 8 vCPUs (AMD EPYC, Intel Xeon)."]}